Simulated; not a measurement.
{"formula": "C24H24CoN6O4", "space_group": "P-1", "property": "band gap and magnetic moments under pressure", "method": {"name": "r²SCAN+rVV10, from cells of slightly less and more volume with the shape and atoms relaxed, at 0 K", "program": "dft", "known_error": "In our tests of r²SCAN on nine mostly stiff crystals without moments, the gap's dE/d ln V was on average 1.0 eV from the measured one and its dE/dP 7 meV per GPa, though a soft crystal's error per GPa can be many times that, and those tests say nothing of a magnet's slopes."}, "notes": ["The remaining notes are on the crystal's structure and ground state.", "Without a U, the gap in r²SCAN+rVV10 of a compound with moments on an open d shell can be several times too narrow.", "r²SCAN+rVV10 can choose the wrong magnetic order, or give one to a crystal that really has none."], "caution": "Some of these results are doubtful; see the notes after them.", "values": {"gap_slope_with_pressure_meV_per_GPa": -23.8, "gap_slope_with_log_volume_eV": 0.38, "least_direct_gap_slope_with_log_volume_eV": 0.32, "log_moment_slope_with_log_volume": 0.0, "hydrostatic_bulk_modulus_GPa": 16.1}, "structure": {"cell": {"a": 5.002, "b": 9.196, "c": 11.423, "alpha": 92.64, "beta": 87.97, "gamma": 77.3}, "sites": [["N", "2i", 0.1003, 0.9205, 0.166], ["N", "2i", 0.1034, 0.8025, 0.3269], ["N", "2i", 0.3098, 0.8759, 0.3356], ["H", "2i", 0.0202, 0.5708, 0.6707], ["H", "2i", 0.0728, 0.2121, 0.508], ["H", "2i", 0.1182, 0.345, 0.6151], ["H", "2i", 0.1914, 0.2143, 0.8004], ["H", "2i", 0.132, 0.407, 0.9034], ["H", "2i", 0.2772, 0.31, 0.2651], ["H", "2i", 0.1958, 0.6623, 0.87], ["H", "2i", 0.3006, 0.7971, 0.7092], ["H", "2i", 0.1983, 0.4985, 0.2327], ["H", "2i", 0.1769, 0.8718, 0.5769], ["H", "2i", 0.4406, 0.0136, 0.2111], ["H", "2i", 0.4794, 0.1453, 0.3936], ["Co", "1a", 0, 0, 0], ["C", "2i", 0.0197, 0.1698, 0.7741], ["C", "2i", 0.0325, 0.7121, 0.4204], ["C", "2i", 0.1949, 0.4221, 0.303], ["C", "2i", 0.2787, 0.6036, 0.4615], ["C", "2i", 0.2964, 0.4472, 0.9437], ["C", "2i", 0.2997, 0.9457, 0.2367], ["C", "2i", 0.3295, 0.5902, 0.926], ["C", "2i", 0.3545, 0.4607, 0.4048], ["C", "2i", 0.3493, 0.7993, 0.6152], ["C", "2i", 0.4264, 0.2029, 0.0408], ["C", "2i", 0.4232, 0.6448, 0.5562], ["C", "2i", 0.4663, 0.3557, 0.0176], ["O", "2i", 0.1927, 0.1777, 0.0241], ["O", "2i", 0.3739, 0.8883, 0.9199]], "relaxed_in": "r²SCAN+rVV10", "starting_structure": "a measured one from the Crystallography Open Database"}, "ground_state": {"method": "r²SCAN+rVV10", "program": "dft", "energy_above_hull_meV_per_atom": 187, "band_gap_eV": 1.68, "magnetic_order": "ferromagnetic", "kind_of_order_is_decided_in_this_method": false}, "notes_on_the_results": {"notes": ["With 2% less and more volume (steps of 0.02 in ln V), and the shape and atoms relaxed, in the same magnetic order, the pressure changes by +0.36 and −0.28 GPa, which is a bulk modulus of 16.1 GPa. Each 1% of volume changes a by 0.17%, b by 0.32% and c by 0.26%, and the angles too.", "The r²SCAN+rVV10 gap changes by −9 meV when squeezed and by +7 meV when stretched, so dE/d ln V is 0.38 eV and dE/dP is −23.8 meV per GPa.", "The least direct gap changes by −7 meV when squeezed and by +6 meV when stretched, so its dE/d ln V is 0.32 eV and its dE/dP is −20.0 meV per GPa.", "The integral of the spin density's size, which is 0.05 μB per atom, changes by 0.00% when squeezed and by +0.01% when stretched, so d ln m/d ln V is 0.00. The net moment doesn't change.", "A slope of under 1 eV in the volume is within the method's error, so even its sign is unsure.", "The remaining notes are on the crystal's structure and ground state.", "Its volume ends 5% smaller than in the measured structure from which it began.", "The magnetic order is undecided, since the lowest states are too close to rank with confidence."]}, "run_times": {"this_property": ["r²SCAN+rVV10 relaxation in a fixed cell, 11 runs (59 atoms, 96 k-points, spin-polarised): from 2.9 min (6 steps) to 5.4 min (12 steps) on 16 vCPUs (AMD EPYC), summing to 45 min.", "r²SCAN+rVV10 single point with band energies, 3 runs (59 atoms, 96 k-points, spin-polarised): from 47 s (bands at 41 k-points) to 74 s (bands at 37 k-points) on 16 vCPUs (AMD EPYC), summing to 3.1 min.", "Together these used 13 vCPU-hours."]}}